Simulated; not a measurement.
{"material": "amorphous Si₇₄Y₁₅Ca₁₁ oxynitride with 48% N", "nominal_atomic_percent": {"Ca": 4.46, "N": 28.52, "O": 30.89, "Si": 30.04, "Y": 6.09}, "how_its_cells_were_made": "The learned potential PET-MAD-S 1.6 cooled 6 melts of about 99 atoms (starting temperature 3500 to 4000 K) at 77 to 88 K/ps, with its pressure corrected to DFT's, to 45% of their starting temperature, and then to 300 K in a few ps. VASP, in r²SCAN+rVV10 without spin, then relaxed each glass's atoms and volume at 0 K. Springs kept the hot anions from pairing. So fast a quench leaves more disorder than a real glass has, and the composition may really crystallise or unmix.", "cells": 6, "density": {"method": "The volume that VASP's r²SCAN+rVV10 gave after the learned potential's quench.", "known_error": "It was 4% from the measured density (root mean square) in 45 oxide glasses and dense films.", "g_per_cm3": 3.22}, "thermal_conductivity": {"method": "Calculated by the harmonic theory of Allen and Feldman, in r²SCAN+rVV10 without spin, by our plane-wave PAW DFT code. That relaxed each cell's atoms again at its volume, to 0.003 eV/Å, and found its force constants by perturbation theory, at 500 eV and Γ. They were interpolated to 4×4×4 wavevectors, with the long-ranged forces of the Born charges. A mode's diffusivity sums its couplings to the others by the heat flux, and we gave that sum's delta function a Gaussian's standard deviation of 1.4 to 1.5 meV, which is four spacings of the lower half of the modes. The modes have Bose–Einstein statistics, and the structure is frozen at every temperature. Anharmonicity, the long free paths of sound waves, any electrons' heat and a film's interfaces are left out.", "known_error": "It usually reads low, and it failed its check on films. For about 55 bulk oxide glasses at room temperature, it gave a median 0.8 of the measured value, and 0.65 to 1.1 for eight in ten. About a quarter of those were measured as diffusivities, which we multiplied by our own heat capacities. For 19 oxide and nitride films the median was 0.8 too, but that range was 0.5 to 1.6, and it predicted the changes between one laboratory's films no better than assuming none. In–Zn and In–Ga–Zn oxides read 0.45 to 0.75, and no oxide of Hf or Zr could be checked. Other temperatures are nearly unchecked, and the cold values can be much lower still, as Si₃N₄'s was at 100 K.", "numerical_tests": "In tests on three to fourteen oxide cells each, other k-points, a higher cutoff or HSE06 moved the value at 300 K by under 2%. Twice the atoms moved Al₂O₃'s by 2%, and SiO₂'s by −1 ± 8%. VASP's force constants, with our own sum, agreed within 3% in two cells.", "at_300_k_w_per_m_k": 0.918, "its_standard_error_over_the_cells": 0.03, "by_cell_at_300_k_w_per_m_k": {"1": 0.821, "2": 0.847, "3": 0.976, "4": 0.997, "5": 0.95, "6": 0.916}, "thermal_diffusivity_at_300_k_mm2_per_s": 0.454, "by_temperature_w_per_m_k": {"100 K": 0.408, "150 K": 0.599, "200 K": 0.739, "250 K": 0.841, "300 K": 0.918, "400 K": 1.02, "500 K": 1.08, "600 K": 1.12}}, "minimum_thermal_conductivity": {"method": "Cahill and Pohl's formula, for comparison, with the speeds of sound from Voigt's averages of VASP's r²SCAN+rVV10 elastic constants. For those a learned potential proposed how the ions follow a strain.", "known_error": "For about 75 oxides and nitrides, the value at 300 K was a median 1.0 times the measured one, and 0.7 to 1.6 for eight in ten. Such cells' Young's moduli average about a fifth under the measured ones, so the speeds are probably a tenth low.", "longitudinal_and_transverse_speeds_km_per_s": [7.2, 4.03], "at_300_k_w_per_m_k": 1.3, "at_high_temperature_w_per_m_k": 1.6}, "thermodynamics": {"method": "Our harmonic sums over the same r²SCAN+rVV10 modes of our DFT code, at constant volume.", "known_error": "They weren't checked against measurements. They leave out anharmonicity, expansion, the glass transition and the configurational entropy.", "heat_capacity_j_per_g_k": {"100 K": 0.211, "150 K": 0.343, "200 K": 0.456, "250 K": 0.55, "300 K": 0.628, "400 K": 0.743, "500 K": 0.818, "600 K": 0.867}, "vibrational_entropy_at_300_k_j_per_k_and_mole_of_atoms": 14.0, "zero_point_energy_mev_per_atom": 97.3}, "vibrations": {"method": "Our sums over the same harmonic r²SCAN+rVV10 modes and Allen–Feldman diffusivities of our DFT code, with the cells pooled. A participation ratio is 1 where all atoms share a mode's energy equally.", "known_error": "They weren't checked against measurements. In four cells of various glasses, VASP's wavenumbers agreed within about 5 cm⁻¹ (root mean square). So small a cell describes the lowest band poorly, and overstates a localised mode's participation ratio.", "columns": ["per cent of the modes", "their mean diffusivity in mm²/s", "per cent of the conductivity at 300 K", "their mean participation ratio at Γ", "per cent of the infrared intensity at Γ, by the Born charges of every cell"], "by_wavenumber_per_cm": {"0 to 100": [4.2, 0.889, 13.1, 0.17, 0.6], "100 to 200": [12.7, 0.583, 25.1, 0.29, 2.6], "200 to 300": [13.3, 0.512, 21.5, 0.43, 3.5], "300 to 400": [13.0, 0.447, 16.4, 0.47, 4.9], "400 to 500": [11.8, 0.382, 11.1, 0.44, 7.9], "500 to 600": [7.9, 0.289, 4.8, 0.36, 6.5], "600 to 700": [6.6, 0.243, 2.7, 0.29, 5.7], "700 to 800": [6.7, 0.188, 1.7, 0.26, 10.6], "800 to 900": [7.2, 0.176, 1.3, 0.18, 20.9], "900 to 1000": [7.2, 0.201, 1.2, 0.18, 17.7], "1000 to 1100": [6.0, 0.232, 0.8, 0.15, 12.1], "1100 to 1200": [2.5, 0.141, 0.2, 0.06, 4.5], "1200 to 1300": [0.9, 0.093, 0.0, 0.03, 2.3], "1300 to 1400": [0.1, 0.043, 0.0, 0.02, 0.2]}}, "dielectric_response": {"method": "Perturbation theory in r²SCAN+rVV10 by our DFT code, on a shifted 2×2×2 mesh, with the ions' part from the harmonic modes at Γ. One soft mode can dominate that part in a cell, so these are medians over every cell.", "known_error": "These weren't themselves checked against measurements. In 356 oxide cells both constants were a median 2% above those of a method in VASP, whose static constant erred by about 25% against measured oxides. That one was 1.6 to 1.8 times too high for five of nine films with much La or Zr, and only 0.4 to 0.6 of the four highest measured constants, those of Nb₂O₅, SrTa₂O₆, LaLuO₃ and a bismuth borate.", "electronic_dielectric_constant": 3.45, "static_dielectric_constant": 9.59, "mean_born_charges_e": {"Ca": 2.47, "N": -2.34, "O": -1.98, "Si": 3.16, "Y": 3.63}}, "run_times": ["r²SCAN+rVV10 relaxation, perturbation theory with a field and Allen–Feldman sums in our DFT code, 6 runs (98 to 103 atoms): 357 to 482 s each on 16 vCPUs (AMD EPYC)."]}